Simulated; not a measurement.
{"formula": "CsNpI6", "space_group": "R-3m", "property": "relaxed structure and formation energy", "method": {"name": "r²SCAN+rVV10", "program": "dft", "known_error": "On compounds of Pa to Cm in our tests, with or without rVV10, it missed over 50 measured formation enthalpies by 0.07 to 0.08 eV per atom and 147 volumes by 2.2% on average."}, "notes": ["A learned potential took the relaxation's first steps, and DFT finished it. No distortion of lower symmetry was looked for, except any that an order of spins or orbitals brings, so the crystal may be unstable against one.", "The values with spin–orbit coupling rest on a further run, with no atom moved and the spins started along c. All the others leave it out. With Pa to Cm we haven't tested the coupling's effect on the formation energy against measurement, and it can differ much between functionals and between programs.", "The hull is built from a list of measured and predicted phases of these elements, in the same method. Most of those were relaxed by a learned potential and then loosely by DFT, which in a few left the potential's cell as it was.", "In our tests the cohesive energies of Th to Cm missed by up to 1 eV per atom.", "The states at the Fermi level are averaged over about 0.1 eV.", "The formation energy is relative to bcc Cs, α-Np and solid I₂.", "Our list of phases has no other structure of this formula, so none was compared.", "A partly filled 5f shell has several states in r²SCAN, and a calculation can end in one that is up to 0.1 eV per atom above the lowest, with another gap and another ranking of the magnetic orders.", "The moments on neptunium are the spins alone, without the orbital moment, which opposes the spin and is usually as large or larger. The real moments on neptunium, and their order, may be quite different, or they may vanish.", "Neptunium has no stable isotope, so this crystal is radioactive.", "r²SCAN+rVV10 can give a metal moments that are too large, or that the real one lacks, and can choose the wrong order."], "caution": "Some of these results are doubtful; see the notes after them.", "structure": {"cell": {"a": 11.009, "c": 10.515}, "sites": [["Cs", "3a", 0, 0, 0], ["Np", "3b", 0, 0, 0.5], ["I", "18h", 0.1255, 0.8745, 0.6646]], "relaxed_in": "r²SCAN+rVV10", "before_relaxation": {"source": "a calculated one from the Alexandria database", "space_group": "R-3m", "cell": {"a": 11.769, "c": 10.347}, "sites": [["Cs", "3a", 0, 0, 0], ["Np", "3b", 0, 0, 0.5], ["I", "18h", 0.1173, 0.8827, 0.6641]]}}, "values": {"formation_energy_eV_per_atom": -1.105, "energy_above_hull_meV_per_atom": 91, "cohesive_energy_eV_per_atom": 2.91, "band_gap_eV": 0.0, "states_at_fermi_level_per_eV_per_atom": 0.36, "unenhanced_sommerfeld_coefficient_mJ_per_K2_per_mol_of_atoms": 0.86, "density_g_per_cm3": 5.11, "volume_Å3_per_atom": 45.99, "magnetic_order": "ferromagnetic", "kind_of_order_is_decided_in_this_method": false, "net_moment_μB_per_formula_unit": 2.23, "formation_energy_with_spin_orbit_eV_per_atom": -1.107, "band_gap_with_spin_orbit_eV": 0.0, "states_at_fermi_level_with_spin_orbit_per_eV_per_atom": 0.47, "dimensions_of_bonding": 3, "is_polar": false, "nearest_neighbours_Å": {"Np–I": 2.95, "Cs–I": 3.96}, "neighbours": {"Cs": "12 I (6 at 3.96 and 6 at 4.26 Å)", "Np": "6 I at 2.95 Å [NpI₆ octahedron]", "I": "1 Np at 2.95 Å and 2 Cs at 3.96 and 4.26 Å"}, "lowest_mixture_of_other_formulas": [{"formula": "Cs2NpI6", "space_group": "Fm-3m", "share_of_atoms": 0.562, "formation_energy_eV_per_atom": -1.507, "structure_is_by_analogy": true}, {"formula": "NpI3", "space_group": "P6_3/m", "share_of_atoms": 0.25, "formation_energy_eV_per_atom": -1.396, "structure_is_by_analogy": true}, {"formula": "I2", "share_of_atoms": 0.188}], "energy_above_that_mixture_meV_per_atom": 91}, "notes_on_the_results": {"notes": ["The magnetic order is undecided, since the lowest states are too close to rank with confidence.", "r²SCAN puts the filled 5f levels of neptunium too high and the empty ones too low, which can close a gap, and then makes its magnetic order unreliable. Such salts are usually insulators, so the real crystal may well have a gap."]}, "run_times": {"relaxation_and_ground_state": ["The learned potential PET-OMat, first guess at the structure, which DFT may not use (8 atoms): 9 s on 4 vCPUs (AMD EPYC).", "r²SCAN+rVV10 single point, 6 runs (8 atoms): from 39 s (54 k-points, light settings) to 3.5 min (54 k-points, spin-polarised, light settings) on 4 vCPUs (Intel Xeon), summing to 10 min.", "r²SCAN+rVV10 single point, 7 runs (spin-polarised): from 22 s (16 atoms, 32 k-points, light settings) to 2.8 min (16 atoms, 4×4×4 k-mesh) on 16 vCPUs, summing to 9.9 min.", "r²SCAN+rVV10 relaxation, 13 runs (spin-polarised): from 1.9 min (16 atoms, 3×3×3 k-mesh, 4 steps) to 15 min (16 atoms, 135 k-points, 5 steps) on 16 vCPUs (Intel Xeon), summing to 98 min.", "r²SCAN+rVV10 relaxation, 2 runs (16 atoms, spin-polarised): 13 min (135 k-points, 2 steps) and 21 min (48 k-points, 9 steps) on 32 vCPUs (Intel Xeon).", "r²SCAN+rVV10 single point with band energies, 2 runs (8 atoms, 240 k-points, spin-polarised): 85 s (bands at 10 k-points) and 1.9 min (bands at 188 k-points) on 16 vCPUs (Intel Xeon).", "r²SCAN+rVV10 single point with density of states (8 atoms, 48 k-points, 384-point k-mesh for the density of states, spin-polarised): 76 s on 16 vCPUs (Intel Xeon).", "r²SCAN+rVV10+SOC single point with density of states (8 atoms, 48 k-points, 384-point k-mesh for the density of states): 19 min on 16 vCPUs (Intel Xeon).", "Together these used 54 vCPU-hours."]}}